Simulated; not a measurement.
{"formula": "Ra3Ca2Si2N6", "space_group": "C2/c", "property": "relaxed structure and formation energy", "method": {"name": "r²SCAN", "program": "dft", "known_error": "On compounds other than oxides and halides in our tests, it missed measured formation enthalpies by 0.06 eV per atom and volumes by 1.6% on average."}, "notes": ["A learned potential took the relaxation's first steps, and DFT finished it. No distortion of lower symmetry was looked for, except any that an order of spins or orbitals brings, so the crystal may be unstable against one.", "The values with spin–orbit coupling rest on a further run, with no atom moved. All the others leave it out.", "The hull is built from a list of measured and predicted phases of these elements, in the same method. Most of those were relaxed by a learned potential and then loosely by DFT, which in a few left the potential's cell as it was.", "A label such as Ra1 counts that element's sites, in the structure's order.", "The formation energy is relative to bcc Ra, fcc Ca, diamond Si and N₂ molecules.", "Our list of phases has no other structure of this formula, so none was compared.", "Nearly all the compounds of Ra from which the hull is built are copies of like elements' compounds, so a missing competing phase is likelier than usual.", "Radium has no stable isotope, so this crystal is radioactive.", "The gap in r²SCAN is typically 20 to 30% too narrow, by our tests."], "structure": {"cell": {"a": 10.18, "b": 7.02, "c": 13.566, "beta": 102.95}, "sites": [["Ra", "4e", 0, 0.0847, 0.25], ["Ra", "8f", 0.0624, 0.2412, 0.9947], ["Ca", "8f", 0.1494, 0.4482, 0.7216], ["Si", "8f", 0.2211, 0.3442, 0.4194], ["N", "8f", 0.0662, 0.4522, 0.3694], ["N", "8f", 0.1722, 0.1236, 0.6639], ["N", "8f", 0.2066, 0.0947, 0.4498]], "relaxed_in": "r²SCAN", "before_relaxation": {"source": "a guess, made by putting other elements into another crystal's structure, with its cell estimated from like compounds, by learned potentials and a fit to DFT's volumes", "space_group": "C2/c", "cell": {"a": 10.225, "b": 7.088, "c": 13.662, "beta": 101.86}, "sites": [["Ra", "4e", 0, 0.082, 0.25], ["Ra", "8f", 0.059, 0.242, 0.9884], ["Ca", "8f", 0.1499, 0.4519, 0.7241], ["Si", "8f", 0.2211, 0.3426, 0.4193], ["N", "8f", 0.0658, 0.4511, 0.3714], ["N", "8f", 0.1737, 0.1315, 0.6674], ["N", "8f", 0.2019, 0.0959, 0.4523]]}}, "values": {"formation_energy_eV_per_atom": -1.112, "energy_above_hull_meV_per_atom": 0, "cohesive_energy_eV_per_atom": 4.7, "band_gap_eV": 1.63, "gap_is_direct": false, "least_direct_gap_eV": 1.72, "density_g_per_cm3": 6.32, "volume_Å3_per_atom": 18.17, "magnetic_order": "none", "formation_energy_with_spin_orbit_eV_per_atom": -1.114, "band_gap_with_spin_orbit_eV": 1.63, "least_direct_gap_with_spin_orbit_eV": 1.72, "dimensions_of_bonding": 3, "is_polar": false, "nearest_neighbours_Å": {"Si–N": 1.74, "Ca–N": 2.37, "Ra–N": 2.74}, "neighbours": {"Ra1": "6 N (2 at 2.74 and 4 at 3.04 Å)", "Ra2": "7 N at 2.75 to 3.45 Å and 2 Si at 3.42 and 3.45 Å [1 more N at 3.72 Å]", "Ca": "5 N (4 at 2.37 to 2.45 and 1 at 3.03 Å) and 1 Si at 3.00 Å", "Si": "4 N (1 at 1.74, 1 at 1.75 and 2 at 1.81 Å) and 1 Si at 2.51 Å [SiN₄ tetrahedron, angles 92 to 115°]", "N1": "1 Si at 1.74 Å, 2 Ca at 2.37 and 2.45 Å and 3 Ra (1 at 2.75, 1 at 2.90 and 1 at 3.04 Å)", "N2": "1 Si at 1.75 Å, 2 Ca at 2.44 Å and 3 Ra (1 at 2.74, 1 at 2.95 and 1 at 3.45 Å)", "N3": "2 Si at 1.81 Å (88° apart), 4 Ra at 2.91 to 3.39 Å and 1 Ca at 3.03 Å"}, "shortest_distances_of_other_pairs_Å": {"Ca–Ca": 3.3, "Ra–Si": 3.37, "Ra–Ca": 3.51, "Ra–Ra": 3.63}, "lowest_mixture_of_other_formulas": [{"formula": "Ca5Si2N6", "space_group": "C2/c", "share_of_atoms": 0.4, "formation_energy_eV_per_atom": -1.348, "structure_is_from": "the Materials Project"}, {"formula": "RaSiN2", "space_group": "Cmce", "share_of_atoms": 0.369, "formation_energy_eV_per_atom": -1.263, "structure_is_by_analogy": true}, {"formula": "Ra2N", "space_group": "R-3m", "share_of_atoms": 0.185, "formation_energy_eV_per_atom": -0.375, "structure_is_by_analogy": true}, {"formula": "RaN2", "space_group": "C2/c", "share_of_atoms": 0.046, "formation_energy_eV_per_atom": -0.538, "structure_is_by_analogy": true}], "energy_above_that_mixture_meV_per_atom": -12}, "notes_on_the_results": {"notes": ["Through its 6 N, Ra1 shares faces with 2 Ra, edges with 2 Ra, 4 Ca and 2 Si, and corners with 4 Ra (Ra–N–Ra 119 to 164°), 2 Ca and 4 Si. Through its 7 N, Ra2 shares faces with 2 Ra, edges with 3 Ra, 2 Ca and 4 Si, and corners with 4 Ra, 7 Ca and 2 Si. Through its 5 N, Ca shares edges with 4 Ra, 1 Ca and 2 Si, and corners with 8 Ra, 2 Ca (Ca–N–Ca 112°) and 2 Si. Through its 4 N, Si shares edges with 5 Ra, 2 Ca and 1 Si, and corners with 4 Ra and 2 Ca.", "The relaxed crystal is itself among the listed phases, one built by analogy with a form of Ba₃Ca₂Si₂N₆.", "No moments survive from a start with parallel spins.", "The band gap is indirect, from the zone-boundary point k = (1, 0, 0) to Γ. The least direct gap lies at Γ. Here k is in the reciprocal axes of the conventional cell."]}, "run_times": {"relaxation_and_ground_state": ["The learned potential PET-MAD, first guess at the structure, which DFT may not use (26 atoms): 13 s on 4 vCPUs (Intel Xeon).", "r²SCAN single point, 2 runs (26 atoms): 16 s (24 k-points, spin-polarised) and 34 s (100 k-points) on 16 vCPUs.", "r²SCAN single point (26 atoms, 16 k-points): 26 s on 4 vCPUs (Intel Xeon).", "r²SCAN relaxation (26 atoms, 24 k-points, 9 steps): 39 s on 16 vCPUs (AMD EPYC).", "r²SCAN single point with band energies, 2 runs (26 atoms, 24 k-points): 16 s (bands at 10 k-points) and 45 s (bands at 49 k-points) on 16 vCPUs (Intel Xeon).", "r²SCAN+SOC single point with band energies (26 atoms, 16 k-points, bands at 9 k-points): 2.3 min on 16 vCPUs (Intel Xeon).", "Together these used 79 vCPU-minutes."]}}